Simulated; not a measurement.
{"film": "amorphous InGaZnO₄ of low density (5.53 g/cm³)", "defect": "one H in an oxygen vacancy", "method": "Plane-wave PAW DFT in VASP 6.6.1, with the potentials In_d, Ga_d_GW, Zn, O and H, at 450 eV, in a periodic amorphous cell of about 72 metal atoms, made self-consistent at the one k-point (¼, ¼, ¼). Each run begins with a rough one in PBEsol, which in a charged cell gives a BRMIX warning, as it starts from neutral atoms. Every run is a single point at a structure that r²SCAN relaxed in our DFT code, in a cell that a learned potential had quenched. A defect's structure is a minimum from a search about one site. It needn't be the lowest there, nor its charge the stable one. The cell has one defect for about 100 O, and a uniform background cancels any charge. Its O are matched to the perfect film's by the least movement, which also names any vacant site, and a distance from the defect is from the nearest of that site and its H. r²SCAN and LAK are meta-GGAs, and HSE06 is a screened hybrid. A hyperfine coupling, as ESR or ENDOR sees it, is between the cell's one unpaired electron and a nucleus, with the atoms at rest, scalar relativity and no spin–orbit coupling. It has an isotropic (Fermi contact) part and a dipolar one, and its principal values include both. The core's polarisation is included for O, and left out for the metals. The nuclear g-factors are 5.586 for ¹H, −0.758 for ¹⁷O, 1.231 for ¹¹⁵In, 1.344 for ⁶⁹Ga and 0.350 for ⁶⁷Zn, from PySCF's table. An atom's spin is that within its own sphere, so the atoms' spins add up to less than one, and H's small sphere holds only about 37% of a neutral H atom's. The spread is the share of the atoms over which the spin lies, by the participation ratio of their spins' sizes. The pattern's standard deviation is that in field of all the ESR lines together, resolved splittings included, from the couplings of all the cell's In, Ga and H, taken as those isotopes, over all directions, at a g of 2 and in a much greater field. It isn't one line's width, and where one nucleus gives most of it, ESR may see separate lines. In, Ga and Zn count as bonded to O within 2.65, 2.35 and 2.5 Å, and to H within 2.45, 2.2 and 2.25, and H to O within 1.3.", "film's_making": "The film is modelled by 8 cubic, periodic and stoichiometric cells of 168 atoms, with no surface and no hydrogen of their own. A learned potential cooled each from a melt, at 10 K/ps from 1,900 to 700 K, in a swollen box that it then released, which left it less dense, with wider voids. r²SCAN relaxed the cells to zero pressure, though a cube keeps a shear stress of about 1 GPa, and aged them: it put a vacancy (neutral, and +2) or a proton at each O, or a hydride beside each metal atom, relaxed, undid that and relaxed again, and kept any form that was over 0.04 eV lower with no O–O or metal–metal bond. A wider search can still find lower ones. A sputtered or ALD film isn't made so, and its structure may differ.", "known_errors": "Such a form is almost never the stable one, and many sites have none. Of about 2,100, 99% lay over the mean of the two neighbouring charges in HSE06, and a neutral H atom by 1.7 to 3.2 eV. In eight small radicals in r²SCAN, each element's largest principal values were on average within 3% of those of PySCF with all electrons. In another, whose spin lies in a p orbital of O, r²SCAN's isotropic part there was 50% too large, and HSE06's 4%. At a Zn with spin in its d shell, the core's term that is left out can exceed the isotropic coupling. In six defects' cells in r²SCAN, four k-points moved the largest isotropic coupling by at most 3%, though in three the gap closed, so a larger cell, which wasn't tried, might not hold the electron so. LAK's and HSE06's values are at r²SCAN's structure, and would differ at their own. No second code has repeated a film.", "lab_check": "Against the largest principal values at ten nuclei, of interstitial Zn in ZnSe, H in CaF₂, muonium in MgO and the radicals ZnH, GaO and InO, HSE06's median miss was 5%, with eight within 30%, which passes our bars of 15% and three quarters. r²SCAN's was 5%, and LAK's 6%. But the only Ga and In among them, in GaO and InO, were 46 and 68% too small in HSE06, 30 and 44% in r²SCAN, and 10 and 12% in LAK. We found no measured coupling of a vacancy, or in a film.", "series": "Hyperfine couplings: single H atoms in oxygen vacancies in amorphous InGaZnO₄ of low density (5.53 g/cm³)", "cell": {"name": "cell 8, site 127", "atoms_with_no_defect": "In24 Ga24 Zn24 O96", "side_Å": 13.19, "film's_density_g/cm³": 5.53}, "charge": "0", "hydrogen_is": "H on metal", "metals_about_the_vacant_site_in_the_perfect_film": "In4", "atoms_within_4_Å_of_the_defect_or_described_below,_by_their_numbers_in_this_cell,_xyz_in_Å": "the vacant site: 0.58 -2.45 -0.78; H 167: 0.00 0.00 0.00; In 13: 1.52 -0.86 0.34; In 19: 2.23 -3.42 -1.69; O 120: -1.84 -2.49 -0.68; In 8: -1.24 -1.83 -2.52; In 11: -2.68 -0.37 -0.14; O 91: 0.60 -1.16 -3.18; In 23: -1.19 -2.97 1.23; O 110: -0.17 1.65 -2.18; O 147: 0.54 -1.85 1.98; O 157: 2.43 0.11 -1.37; O 164: -2.12 -1.12 1.71; Ga 32: 1.19 0.55 -2.67; O 126: 1.02 -4.37 -3.06; In 6: -0.79 -0.24 2.91; O 103: 0.17 3.00 0.61; O 83: -0.03 -4.75 1.17; O 78: -2.75 1.67 0.35; O 122: -2.43 -0.19 -2.24; Ga 43: 0.37 3.13 -1.20; O 148: 3.09 -0.45 1.71; O 108: 2.21 -5.66 -1.02; Zn 49: -1.63 2.91 1.39; O 82: 4.01 -3.94 -0.54; O 131: -1.26 1.79 3.05; O 163: -1.11 -5.79 -1.39; O 79: 3.79 -2.50 -2.80; O 156: -1.66 -3.46 -3.73; O 160: 1.01 0.53 3.74; Zn 67: -2.03 1.54 -3.03; In 7: 1.93 -5.65 1.13; In 10: 5.56 -3.13 -1.82", "about_this_form": ["A wider search in r²SCAN has since found a lower form at this site and charge."], "electrons": "one more than O²⁻, OH⁻, H⁻ and H₂ need", "spin's_spread": {"r²SCAN": 0.044, "LAK": 0.043, "HSE06": 0.038}, "atom_with_the_most_spin_in_its_sphere": {"r²SCAN": "In 19", "LAK": "In 19", "HSE06": "In 19"}, "nuclei,_which_are_any_H_and_the_atoms_with_the_most_spin_or_contact_density": [{"nucleus": "¹H of atom 167", "neighbours_(and_how_many_O_each_metal_has)": "In at 1.78 Å (3 O); nearest O at 2.73 and 2.77 Å", "spin_in_s,_p_and_d": {"r²SCAN": "0.018 0.000 0.000", "LAK": "0.016 0.000 0.000", "HSE06": "0.017 0.000 0.000"}, "isotropic_coupling_MHz": {"r²SCAN": 70.2, "LAK": 62.9, "HSE06": 64.7}, "principal_values_MHz": {"r²SCAN": [68.8, 69.7, 72.1], "LAK": [61.5, 62.4, 64.8], "HSE06": [63.2, 64.1, 66.8]}}, {"nucleus": "¹¹⁵In of atom 19", "neighbours": "O at 2.07, 2.12, 2.18 and 2.34 Å; nearest metal Ga at 3.28 Å", "from_the_defect_Å": 2.12, "in_the_perfect_film": "O at 2.04, 2.11, 2.16, 2.21 and 2.21 Å; nearest metal In at 3.06 Å", "moved_from_there_Å": 0.19, "spin_in_s,_p_and_d": {"r²SCAN": "0.091 0.084 0.008", "LAK": "0.095 0.090 0.005", "HSE06": "0.104 0.084 0.009"}, "isotropic_coupling_MHz": {"r²SCAN": 2727, "LAK": 2664, "HSE06": 2871}, "principal_values_MHz": {"r²SCAN": [2638, 2642, 2902], "LAK": [2570, 2574, 2847], "HSE06": [2776, 2779, 3056]}}, {"nucleus": "¹¹⁵In of atom 13", "neighbours": "O at 2.12, 2.15 and 2.17 Å; H at 1.78 Å; nearest metal Ga at 3.34 Å", "from_the_defect_Å": 1.78, "in_the_perfect_film": "O at 2.11, 2.11, 2.13, 2.15 and 2.18 Å; nearest metal In at 3.06 Å", "moved_from_there_Å": 0.7, "spin_in_s,_p_and_d": {"r²SCAN": "0.022 0.061 0.008", "LAK": "0.022 0.065 0.008", "HSE06": "0.024 0.062 0.008"}, "isotropic_coupling_MHz": {"r²SCAN": 633, "LAK": 635, "HSE06": 642}, "principal_values_MHz": {"r²SCAN": [567, 567, 766], "LAK": [566, 567, 773], "HSE06": [573, 574, 779]}}, {"nucleus": "¹⁷O of atom 126", "neighbours_(and_how_many_O_each_metal_has)": "Zn at 1.88 Å (4 O), In at 2.07 Å (4 O), In at 2.18 Å (5 O)", "from_the_defect_Å": 3.01, "in_the_perfect_film": "Zn at 1.88 Å (4 O), In at 2.04 Å (5 O), In at 2.13 Å (5 O)", "moved_from_there_Å": 0.23, "spin_in_s,_p_and_d": {"r²SCAN": "0.003 0.055 0.000", "LAK": "0.003 0.057 0.000", "HSE06": "0.003 0.053 0.000"}, "isotropic_coupling_MHz": {"r²SCAN": -27.4, "LAK": -28.9, "HSE06": -26.7}, "principal_values_MHz": {"r²SCAN": [-16.3, -16.7, -49.1], "LAK": [-18.3, -18.7, -49.7], "HSE06": [-16.0, -16.4, -47.8]}}, {"nucleus": "¹⁷O of atom 82", "neighbours_(and_how_many_O_each_metal_has)": "Ga at 2.12 Å (5 O), In at 2.12 Å (6 O), In at 2.17 Å (5 O), In at 2.18 Å (4 O)", "from_the_defect_Å": 3.75, "in_the_perfect_film": "In at 2.15 Å (5 O), In at 2.21 Å (5 O), In at 2.28 Å (5 O), In at 2.28 Å (5 O)", "moved_from_there_Å": 1.29, "spin_in_s,_p_and_d": {"r²SCAN": "0.004 0.053 0.000", "LAK": "0.004 0.056 0.000", "HSE06": "0.004 0.051 0.000"}, "isotropic_coupling_MHz": {"r²SCAN": -35.5, "LAK": -37.7, "HSE06": -35.7}, "principal_values_MHz": {"r²SCAN": [-25.0, -25.2, -56.3], "LAK": [-27.4, -27.6, -58.1], "HSE06": [-25.7, -25.8, -55.7]}}, {"nucleus": "¹¹⁵In of atom 23", "neighbours": "O at 2.07, 2.13, 2.13, 2.14 and 2.20 Å; nearest metal In at 3.21 Å", "from_the_defect_Å": 2.72, "in_the_perfect_film": "O at 2.11, 2.12, 2.15, 2.28, 2.33 and 2.34 Å; nearest metal In at 3.27 Å", "moved_from_there_Å": 0.41, "spin_in_s,_p_and_d": {"r²SCAN": "-0.001 -0.001 0.000", "LAK": "-0.001 -0.001 0.000", "HSE06": "-0.001 -0.001 0.000"}, "isotropic_coupling_MHz": {"r²SCAN": -16.2, "LAK": -17.2, "HSE06": -16.1}, "principal_values_MHz": {"r²SCAN": [-15.8, -16.2, -16.6], "LAK": [-16.6, -17.2, -17.8], "HSE06": [-15.8, -16.1, -16.5]}}, {"nucleus": "¹¹⁵In of atom 10", "neighbours": "O at 2.12, 2.14, 2.16, 2.17 and 2.32 Å; nearest metal Zn at 3.07 Å", "from_the_defect_Å": 5.14, "in_the_perfect_film": "O at 2.04, 2.09, 2.12, 2.24 and 2.28 Å; nearest metal Zn at 3.07 Å", "moved_from_there_Å": 0.74, "spin_in_s,_p_and_d": {"r²SCAN": "0.000 0.000 0.000", "LAK": "0.000 -0.001 0.000", "HSE06": "0.001 0.000 0.000"}, "isotropic_coupling_MHz": {"r²SCAN": 15.7, "LAK": 8.2, "HSE06": 17.4}, "principal_values_MHz": {"r²SCAN": [15.0, 15.5, 16.7], "LAK": [7.6, 7.9, 9.1], "HSE06": [16.7, 17.1, 18.3]}}], "ESR_pattern's_standard_deviation_mT": {"whole": {"r²SCAN": 287.7, "LAK": 281.5, "HSE06": 302.3}, "without_the_nucleus_that_adds_most": {"r²SCAN": 65.8, "LAK": 66.0, "HSE06": 66.7}}, "run_times": ["r²SCAN single point with spin, and hyperfine couplings, in VASP (168 atoms): 1,202 s on 16 vCPUs (Intel Xeon).", "LAK single point with spin, and hyperfine couplings, in VASP (168 atoms): 1,480 s on 16 vCPUs (Intel Xeon).", "HSE06 single point with spin, and hyperfine couplings, in VASP (168 atoms): 4,734 s on 32 vCPUs (AMD EPYC)."]}